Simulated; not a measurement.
{"formula": "YZn12", "space_group": "I4/mmm", "property": "phonon-limited electrical resistivity", "method": {"name": "Harmonic phonons and their coupling to the electrons by linear response in r²SCAN, without spin–orbit coupling, and then the Boltzmann equation, whose result our own script scales to the converged plasma energy", "program": "dft", "known_error": "In our tests it gave 0.35 to 1.6 times the measured resistivities of 37 compounds, and typically 0.85 times."}, "notes": ["The mesh of phonons stands for a supercell 15 Å wide. The electrons' smearing of 0.4 eV, with which the phonons were calculated, can hide a weak charge-density wave. For the sums over the Fermi surface, the phonons and their coupling were interpolated onto a much denser mesh.", "The resistivity that is given without an axis is the inverse of the conductivity's mean over directions, the mean free path is a mean too, and the plasma energy a root mean square.", "In our tests on 20 superconductors, λ in r²SCAN was typically 1.5 times the value inferred from experiment."], "caution": "Some of these results are doubtful; see the notes after them.", "values": {"resistivity_300K_microohm_cm": 10, "resistivity_by_axis_300K_microohm_cm": {"a": 13, "c": 7.0}, "resistivity_rise_300K_percent_per_K": 0.35, "resistivity_77K_microohm_cm": 1.9, "resistivity_of_8nm_wire_along_best_of_three_axes_300K_microohm_cm": 15, "current_weighted_mean_free_path_300K_nm": 17, "drude_lifetime_300K_fs": 14, "electronic_thermal_conductivity_by_wiedemann_franz_300K_W_per_m_K": 73, "plasma_energy_eV": 5.9, "plasma_energy_by_axis_eV": {"a": 5.1, "c": 7.2}, "root_mean_square_fermi_speed_1e6_m_per_s": 1.08, "states_of_both_spins_at_fermi_level_per_eV_per_atom": 0.17, "electron_phonon_coupling_lambda": 0.28, "transport_electron_phonon_coupling": 0.3, "phonon_energy_below_which_half_of_the_transport_coupling_lies_meV": 12, "phonon_energy_below_which_half_of_the_resistivity_at_77K_lies_meV": 11}, "structure": {"cell": {"a": 8.755, "c": 5.123}, "sites": [["Y", "2a", 0, 0, 0], ["Zn", "8f", 0.25, 0.25, 0.25], ["Zn", "8i", 0.3548, 0, 0], ["Zn", "8j", 0.2817, 0.5, 0]], "relaxed_in": "r²SCAN", "starting_structure": "a measured one from the Crystallography Open Database"}, "ground_state": {"method": "r²SCAN", "program": "dft", "energy_above_hull_meV_per_atom": 0, "magnetic_order": "none"}, "notes_on_the_results": {"notes": ["In μΩ cm, the resistivity is 1207 times the transport coupling, λ_tr, over the square of the plasma energy in eV, times 0.97 for how fully 300 K excites the phonons, and times 1.00 for the rest: the current favours the states that scatter least, and the bands change within kT of the Fermi level. The rise with temperature and the value at 77 K are by Ziman's formula, which at 77 K lay 10 to 80% above the full Boltzmann equation in our tests.", "The wire is a square one along c, the best of three directions at right angles, whose walls scatter every electron diffusely. Wires in other directions may differ: in our two tests on cubic metals, they gave up to 7% more in NiAl, and about twice as much in ReO₃.", "The mean free path isn't scaled to the converged plasma energy, and its convergence with the mesh for the Fermi surface wasn't checked. With an eighth of the points on the mesh for the Fermi surface, the resistivity comes out within 1%, and the wire's differs by under 1%. The full mesh's density of states is within 3% of the converged one. The phonons' own mesh wasn't refined. The phonons were calculated directly at none of the wavevectors that would double the primitive cell, so an instability there could be missed."]}, "run_times": {"this_property": ["r²SCAN single point, 2 runs (13 atoms): 6 s (45 k-points) and 18 s (500 k-points) on 4 vCPUs (AMD EPYC).", "r²SCAN relaxation (13 atoms, 180 k-points, 6 steps): 10 s on 16 vCPUs (AMD EPYC).", "r²SCAN DFPT electron–phonon coupling with its ground state, Boltzmann resistivity and Eliashberg equations (13 atoms, 6×6×6 k-mesh, 3×3×3 q-mesh, 16×16×16 fine k- and q-mesh): 29 min on 60 vCPUs (Intel Xeon).", "Together these used 30 vCPU-hours."]}}